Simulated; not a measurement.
{"formula": "Ti3FeB7", "space_group": "Cmcm", "property": "optical response and colour of a metal", "method": {"name": "r²SCAN", "program": "dft", "known_error": "In our tests on 21 metals, its reflectance near 633 nm missed the measured one by 4 percentage points in the median, but by 19 to 28 in copper, TiN and AuAl₂, and in an earlier test by 38 in VN."}, "notes": ["The spectrum is that of independent particles, without local fields or spin–orbit coupling. The free electrons' damping isn't calculated, but taken as 0.1 eV. The transitions between bands are smeared by 0.1 eV, and their lifetimes, which would smooth peaks and dips, are left out.", "A reflectance is a flat surface's at normal incidence, and the colour is that of its mirror reflection in daylight. They and ε are means over polarisations. The film is free-standing and has that mean ε, and the sunlight is AM1.5G. The sphere is far smaller than the wavelength, and a value for a range is a mean over photon energy.", "The lowest plasmon is taken as the first energy at which ε₁ rises through zero with an ε₂ under 2, or under 5 if that zero is sharp. The strongest peak of energy loss can lie far higher. Over 8 eV ε₁ often grazes zero, so the plasmon can be many eV wide, and another zero could have counted. Its energy hasn't been tested against measurement.", "The remaining notes are on the crystal's structure and ground state.", "r²SCAN puts the magnetic metals Cr, Fe and Co too low in energy beside many of their compounds, so one that has been made can seem unstable, most of all where that element is among its competing phases."], "values": {"unscreened_plasma_energy_of_free_electrons_eV": 3.05, "least_unscreened_plasma_energy_over_polarisations_eV": 2.54, "polarisation_of_plasmon_and_onset": "along a", "lowest_plasmon_eV": 23.19, "interband_onset_eV": null, "reflectance_percent": {"450 nm": 49, "550 nm": 52, "633 nm": 51, "650 nm": 52}, "permittivity_at_633_nm": {"ε1": 4.4, "ε2": 21}, "interband_ε2": {"0.5 eV": 72, "0.75 eV": 38, "1 eV": 25, "1.25 eV": 24, "1.5 eV": 26, "2 eV": 21, "3 eV": 15, "5 eV": 9.7}, "colour_CIELAB": {"L*": 77, "a*": -1, "b*": 2, "C*": 2}, "sunlight_absorbed_by_an_opaque_piece_percent": 45, "daylight_through_a_10_nm_film_percent": 22, "width_of_hyperbolic_range_eV": 0.0, "absorption_of_a_small_sphere_in_water_um2_per_um3": {"400 to 700 nm": 13, "700 to 1350 nm": 5.3}, "mean_interband_ε2_from_800_to_2500_nm": 33}, "structure": {"cell": {"a": 3.088, "b": 14.058, "c": 8.671}, "sites": [["Ti", "4c", 0, 0.2477, 0.25], ["Ti", "8f", 0, 0.1068, 0.5515], ["Fe", "4c", 0, 0.0476, 0.25], ["B", "4c", 0, 0.4338, 0.25], ["B", "8f", 0, 0.2722, 0.5325], ["B", "8f", 0, 0.3678, 0.6513], ["B", "8f", 0, 0.486, 0.5943]], "relaxed_in": "r²SCAN", "starting_structure": "a calculated one from the Alexandria database"}, "ground_state": {"method": "r²SCAN", "program": "dft", "energy_above_hull_meV_per_atom": 122, "magnetic_order": "none"}, "notes_on_the_results": {"notes": ["The free electrons' plasma energy is 3.05 eV (3.7 along a, 2.5 along b and 2.8 along c). The plasmon is given for light polarised along a, where the crystal conducts best. That polarisation's ε₁ first rises through zero at 1.02 eV, but with an ε₂ of 25 that is too damped to count as a plasmon. The lowest zero that is sharp, or has little loss, is the plasmon at 23.19 eV.", "For light polarised along a, the ε₂ of the transitions between bands is already over 1 at 0.3 eV, the lowest energy that is looked at, so no onset is given. A clear window, in which it stays under 1 just above the plasmon, is looked for only where the plasmon lies under 5 eV.", "At 633 nm, depending on the polarisation, it reflects 51% along a, 53% along b and 51% along c, a contrast of 2 points.", "The absorption of a small sphere of it in water has no strong, clear peak between 0.5 and 5 eV, but rises to 48 μm² per μm³ by 5 eV. The sphere's plasmon needs ε₁ near −3.5 and a small ε₂.", "From 2.99 eV to 4.90 eV, ε₁ is negative for one polarisation and positive for another, and that is the widest of several such stretches. But to count as hyperbolic it has to be larger in size than ε₂ in both, and no such range is 0.05 eV wide. Within that stretch it comes nearest at 4.04 eV, where ε is −0.87 + 12i along a, 1.7 + 11i along b and 2.1 + 10i along c."]}, "run_times": {"this_property": ["r²SCAN single point with independent-particle optics (22 atoms, 375 k-points, 181 bands, k·p interpolation between the k-points): 43 s on 16 vCPUs (AMD EPYC)."]}}